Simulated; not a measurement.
{"formula": "Ti6MnIr5", "space_group": "Cmmm", "property": "relaxed structure and formation energy", "method": {"name": "r²SCAN", "program": "dft", "known_error": "On magnetic metals in our tests, it missed measured formation enthalpies by 0.08 eV per atom and volumes by 2% on average. Its competing phases and elements may have used any of our builds. Put on one zero, their energies agreed within 0.13 meV per atom in nine of ten, but about one magnetic run in fifty ended in another state."}, "notes": ["A learned potential took the relaxation's first steps, and DFT finished it. No distortion of lower symmetry was looked for, except any that an order of spins or orbitals brings, so the crystal may be unstable against one.", "The values with spin–orbit coupling rest on a further run, with no atom moved and the spins started along c. All the others leave it out.", "The hull is built from a list of measured and predicted phases of these elements, in the same method. Most of those were relaxed by a learned potential and then loosely by DFT, which in a few left the potential's cell as it was.", "In our tests the cohesive energies of 22 transition metals missed by 0.4 eV per atom on average, and a compound carries its elements' errors in proportion.", "The states at the Fermi level are averaged over about 0.1 eV.", "A label such as Ti1 counts that element's sites, in the structure's order.", "The formation energy is relative to ω-Ti (lower in r²SCAN than its usual form), antiferromagnetic δ-Mn (lower in r²SCAN than its usual form) and fcc Ir.", "Our list of phases has no other structure of this formula, so none was compared.", "r²SCAN can give a metal moments that are too large, or that the real one lacks, and can choose the wrong order."], "caution": "Some of these results are doubtful; see the notes after them.", "structure": {"cell": {"a": 4.202, "b": 12.622, "c": 6.603}, "sites": [["Ti", "4k", 0, 0, 0.2394], ["Ti", "8n", 0, 0.3356, 0.2455], ["Mn", "2b", 0.5, 0, 0], ["Ir", "2c", 0.5, 0, 0.5], ["Ir", "4i", 0, 0.1666, 0], ["Ir", "4j", 0, 0.1671, 0.5]], "relaxed_in": "r²SCAN", "before_relaxation": {"source": "a calculated one from the Alexandria database", "space_group": "Cmmm", "cell": {"a": 4.232, "b": 12.688, "c": 6.608}, "sites": [["Ti", "4k", 0, 0, 0.238], ["Ti", "8n", 0, 0.3366, 0.2446], ["Mn", "2b", 0.5, 0, 0], ["Ir", "2c", 0.5, 0, 0.5], ["Ir", "4i", 0, 0.1669, 0], ["Ir", "4j", 0, 0.1671, 0.5]]}}, "values": {"formation_energy_eV_per_atom": -0.823, "energy_above_hull_meV_per_atom": 43, "cohesive_energy_eV_per_atom": 6.4, "band_gap_eV": 0.0, "states_at_fermi_level_per_eV_per_atom": 0.73, "unenhanced_sommerfeld_coefficient_mJ_per_K2_per_mol_of_atoms": 1.71, "density_g_per_cm3": 12.36, "volume_Å3_per_atom": 14.59, "magnetic_order": "antiferromagnetic", "kind_of_order_is_decided_in_this_method": false, "net_moment_μB_per_formula_unit": 0.0, "formation_energy_with_spin_orbit_eV_per_atom": -0.819, "band_gap_with_spin_orbit_eV": 0.0, "states_at_fermi_level_with_spin_orbit_per_eV_per_atom": 0.73, "dimensions_of_bonding": 3, "is_polar": false, "nearest_neighbours_Å": {"Ti–Ir": 2.63, "Ti–Mn": 2.63}, "neighbours": {"Ti1": "2 Mn at 2.63 Å, 6 Ir (2 at 2.63 and 4 at 2.72 Å) and 6 Ti (4 at 2.95, 1 at 3.16 and 1 at 3.44 Å)", "Ti2": "1 Mn at 2.63 Å, 7 Ir at 2.65 to 2.71 Å and 6 Ti at 2.95 to 3.36 Å", "Mn": "8 Ti at 2.63 Å and 4 Ir at 2.97 Å", "Ir1": "8 Ti (4 at 2.67 and 4 at 2.72 Å) and 4 Ir at 2.98 Å", "Ir2": "8 Ti (2 at 2.63, 4 at 2.65 and 2 at 2.68 Å), 2 Mn at 2.97 Å and 2 Ir at 2.98 Å", "Ir3": "8 Ti (4 at 2.69, 2 at 2.71 and 2 at 2.72 Å) and 4 Ir (2 at 2.97 and 2 at 2.98 Å)"}, "lowest_mixture_of_other_formulas": [{"formula": "TiIr", "space_group": "Cmmm", "share_of_atoms": 0.667, "formation_energy_eV_per_atom": -0.957, "structure_is_from": "OQMD"}, {"formula": "Ti2MnIr", "space_group": "Fm-3m", "share_of_atoms": 0.333, "formation_energy_eV_per_atom": -0.682, "structure_is_from": "the Materials Project"}], "energy_above_that_mixture_meV_per_atom": 43}, "notes_on_the_results": {"notes": ["The magnetic order is undecided, since the lowest states are too close to rank with confidence."]}, "run_times": {"relaxation_and_ground_state": ["The learned potential PET-OMat, first guess at the structure, which DFT may not use (12 atoms): 8 s on 4 vCPUs (Intel Xeon).", "r²SCAN single point, 3 runs (12 atoms): from 13 s (240 k-points, light settings) to 28 s (240 k-points, spin-polarised, light settings) on 4 vCPUs (AMD EPYC), summing to 63 s.", "r²SCAN single point, 15 runs (spin-polarised): from 11 s (12 atoms, 288 k-points, light settings) to 72 s (48 atoms, 80 k-points, light settings) on 16 vCPUs (AMD EPYC), summing to 7.8 min.", "r²SCAN relaxation, 7 runs (spin-polarised): from 28 s (12 atoms, 216 k-points, 5 steps) to 2.6 min (24 atoms, 96 k-points, 15 steps) on 16 vCPUs (AMD EPYC), summing to 7.3 min.", "r²SCAN single point, 4 runs (spin-polarised, light settings): from 25 s (12 atoms, 216 k-points) to 8.2 min (24 atoms, 150 k-points) on 16 vCPUs (AMD EPYC), summing to 9.6 min.", "r²SCAN single point with band energies (24 atoms, 240 k-points, bands at 120 k-points, spin-polarised): 93 s on 16 vCPUs (AMD EPYC).", "r²SCAN single point with density of states (24 atoms, 64 k-points, 512-point k-mesh for the density of states, spin-polarised): 53 s on 16 vCPUs (AMD EPYC).", "r²SCAN+SOC single point with density of states (24 atoms, 64 k-points, 512-point k-mesh for the density of states): 3.0 min on 16 vCPUs (AMD EPYC).", "Together these used 8.1 vCPU-hours."]}}